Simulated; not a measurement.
{"formula": "Pd3Pb2S2", "space_group": "R-3m", "property": "orbital make-up of the electronic states", "method": {"name": "r²SCAN, with Löwdin's projections of the states", "program": "our DFT code", "known_error": "In our tests on 61 crystals, our DFT code and VASP agreed within 0.05 eV on a centre and 1 point on a share nine times in ten, but another choice of orbitals often changes a share by 10 to 60% of itself, and typically moves a centre by 0.1 eV, or by 0.3 for an early metal's d and 0.7 for a metal's p."}, "notes": ["Our DFT code projects the states on free atoms' orbitals, made orthogonal by Löwdin's method, and our own script averages over energy, so counts and shares are approximate.", "A shell's centre is the mean energy of the middle 80% of its filled states, over all its element's atoms, and its marks are the means around their 10% and 90% points. Its count includes its share of the bonds, so a formally empty shell has one too.", "Energies are from the Fermi level, and states are counted down to −12 eV, or −17 for Pb 6s, Pb 6p and S 3p. A shell may have gaps between its marks, so its centre is a mean and needn't be a level. Weight in a distant band can pull a mark far out, and the centre too.", "Densities of states are of both spins, and are converged to about 5%, except beside narrow peaks and in dips. Those at the Fermi level are averaged over about 0.1 eV, so beside a steep edge they take in its tail.", "The rest of the states lies in shells that aren't named, such as most elements' outer s, or in no orbital, as between the atoms. Most metals' empty p shells aren't projected on, so their neighbours' counts and shares take in part of that weight.", "These states are calculated without spin–orbit coupling, which would split Pb 6p."], "caution": "The crystal's structure or ground state is in some doubt; see the notes after the results.", "values": {"filled_shells": {"Pd 4d": {"electrons_per_atom": 9.2, "centre_eV": -3.02, "lower_mark_eV": -5.1, "upper_mark_eV": -1.3}, "Pb 6s": {"electrons_per_atom": 1.8, "centre_eV": -8.2, "lower_mark_eV": -9.4, "upper_mark_eV": -1.6}, "Pb 6p": {"electrons_per_atom": 1.9, "centre_eV": -3.32, "lower_mark_eV": -6.9, "upper_mark_eV": -0.9}, "S 3p": {"electrons_per_atom": 4.5, "centre_eV": -3.74, "lower_mark_eV": -5.9, "upper_mark_eV": -1.0}}, "states_at_the_fermi_level_per_eV_per_atom": 0.26, "mean_states_per_eV_per_atom_in_ranges_from_the_fermi_level": {"−1.5 to 0 eV": 0.57, "−0.3 to 0 eV": 0.38, "0 to 0.3 eV": 0.16, "0 to 1.5 eV": 0.26}, "shares_at_the_fermi_level_percent": {"Pd 4d": 45, "S 3p": 27, "Pb 6p": 13, "Pb 6s": 5, "the rest": 10}, "states_at_the_fermi_level_per_eV_per_atom_of_its_element": {"Pd 4d": 0.27, "Pb 6s": 0.043, "Pb 6p": 0.12, "S 3p": 0.24}}, "structure": {"cell": {"a": 6.034, "c": 13.865}, "sites": [["Pd", "9d", 0.5, 0, 0.5], ["Pb", "3a", 0, 0, 0], ["Pb", "3b", 0, 0, 0.5], ["S", "6c", 0, 0, 0.2802]], "relaxed_in": "r²SCAN", "starting_structure": "a calculated one from the Open Quantum Materials Database"}, "ground_state": {"method": "r²SCAN", "program": "our DFT code", "energy_above_hull_meV_per_atom": 9, "magnetic_order": "none"}, "notes_on_the_results": {"notes": ["Within 1.5 eV of the Fermi level the density of states, per eV and atom and averaged over about 0.1 eV, is highest (1.20) at the lower end of that range. Within 1.5 eV of the Fermi level it is lowest (0.15) at +0.25 eV.", "The remaining notes are on the crystal's structure and ground state.", "The crystal lies 9 meV per atom above another structure of this formula, one built by analogy with a form of Pd₃Pb₂Te₂, in space group Pmmn."]}, "run_times": {"this_property": ["Our DFT code, r²SCAN single point with density of states (7 atoms, 7×7×7 k-mesh, 14×14×14 k-mesh for the density of states): 9 s on 16 vCPUs (AMD EPYC)."]}}